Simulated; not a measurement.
{"formula": "Sc12Ni5Sn", "space_group": "Immm", "property": "magnetic ground state among collinear orders", "method": {"name": "r²SCAN", "program": "dft", "known_error": "On metals of V to Ni other than oxides and halides in our tests, it told rightly whether a magnet has a net moment or is an antiferromagnet in 82 of 96, made strong magnets' net moments 14% too large on average, and gave moments to 13 of 22 that have no magnetic order. Its competing phases and elements may have used any of our builds. Put on one zero, their energies agreed within 0.13 meV per atom in nine of ten, but about one magnetic run in fifty ended in another state."}, "notes": ["The moments are spins alone, and a site's is that within a sphere whose radius is about 0.4 of its atom's shortest bond.", "A label such as Sc3 counts that element's sites, in the structure's order.", "The values with spin–orbit coupling rest on a further run, with no atom moved and the spins started along c. All the others leave it out.", "The polarisation is averaged over about 0.1 eV.", "Moments that are too large can reverse the polarisation's sign, as they do in iron.", "In our tests r²SCAN made most magnetic metals' net moments too large, a few by over half. A weak moment can be several times too large, and even a large one may not be real."], "caution": "Some of these results are doubtful; see the notes after them.", "values": {"magnetic_order": "ferromagnetic", "kind_of_order_is_decided_in_this_method": false, "net_moment_μB_per_formula_unit": 0.77, "magnetisation_T": 0.025, "site_moments_μB": {"Sc3": 0.04, "Ni1": 0.2}, "spin_polarisation_at_fermi_level_percent": 14, "with_spin_orbit": {"sizes_of_spin_moments_μB": {"Ni": {"from": 0.0, "to": 0.21}}, "net_spin_moment_μB_per_formula_unit": 0.95}, "without_it_on_the_same_k_points": {"sizes_of_spin_moments_μB": {"Ni": {"from": 0.0, "to": 0.22}}, "net_spin_moment_μB_per_formula_unit": 0.95}, "list_of_orders": [{"order": "parallel spins", "energy_meV_per_magnetic_atom": 0}, {"order": "spins opposed in all of the Ni1–Ni1 pairs at 7.73 Å", "energy_meV_per_magnetic_atom": 1.8}, {"order": "no moments", "energy_meV_per_magnetic_atom": 2.5}]}, "structure": {"cell": {"a": 8.714, "b": 8.816, "c": 9.233}, "sites": [["Sc", "8l", 0, 0.1966, 0.217], ["Sc", "8m", 0.3013, 0, 0.3224], ["Sc", "8n", 0.2878, 0.1822, 0], ["Ni", "2a", 0, 0, 0], ["Ni", "4g", 0, 0.358, 0], ["Ni", "4j", 0.5, 0, 0.1284], ["Sn", "2c", 0.5, 0.5, 0]], "relaxed_in": "r²SCAN", "starting_structure": "a calculated one from the Alexandria database"}, "ground_state": {"method": "r²SCAN", "program": "dft", "energy_above_hull_meV_per_atom": 0}, "notes_on_the_results": {"notes": ["By their coarse meshes of k-points, the list's energies can be several meV off.", "The magnetic order is undecided, since the lowest states are too close to rank with confidence. One of them has opposed spins and no net moment, and the values are for another. DFT often gives a metal weak moments that the real one lacks, so this one's may not be real.", "This is the lowest state found from four collinear starts. The list's distances and energies, per magnetic atom, are from rougher runs with fewer k-points, on the structure relaxed from parallel spins. With the full k-points, and relaxed only where that promised a gain, the best other state lies 1.6 meV per magnetic atom higher. Most of the moment lies outside the spheres of the atoms that count as magnetic, so these energies aren't couplings between those atoms' spins. The atoms that count as magnetic here are 1/5 of the Ni."]}}